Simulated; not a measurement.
{"formula": "RuO2", "space_group": "Pbcn", "property": "Mössbauer parameters", "of": {"nucleus": "99Ru"}, "method": {"name": "r²SCAN", "program": "dft", "known_error": "In our tests its isomer shifts missed 11 measured ones by 0.06 mm/s on average, of a range of 1.9."}, "notes": ["The parameters are for atoms at rest. Velocities are for the γ ray of 89.4 keV. The coupling is eQVzz, for the excited level's tabulated quadrupole moment Q of +231 mb (Stone, IAEA, INDC(NDS)-0833, 2021).", "The hyperfine field rests on the calculated magnetic order, leaves out its orbital and dipolar parts, which can be as large, and isn't given as a value. In our tests on two oxides, with parallel spins, it was 0.9 and 2.9 times the measured one.", "The isomer shift is against Ru metal, from the density at the nucleus by a straight line that is fitted to the measured shifts of 11 sites. Four of those are complex ions, which we calculated in salts of our own choice. We haven't compared this nucleus's calculated couplings with measured ones.", "The gradients are those of the magnetic state, whose order, uneven filling of the orbitals or slight distortion can give a site a gradient or an asymmetry that the structure's symmetry forbids.", "The gradient at Ru depends on how its open d shell is filled, which spin–orbit coupling, left out here, can change. In our tests on four salts of Fe with nearly degenerate d orbitals, the splittings were mostly 1.6 to 3 times too large.", "The remaining notes are on the crystal's structure and ground state.", "Without a U, r²SCAN can turn an insulating oxide or halide with moments into a metal.", "r²SCAN can give a metal moments that are too large, or that the real one lacks, and can choose the wrong order."], "caution": "The crystal's structure or ground state is in some doubt; see the notes after the results.", "values": {"sites": {"Ru": {"isomer_shift_mm_per_s": -0.29, "quadrupole_coupling_mm_per_s": -0.47, "Vzz_1e21_V_per_m2": -6.03, "asymmetry": 0.42, "Vzz_axis": "along c", "contact_hyperfine_field_T": null}}}, "structure": {"cell": {"a": 4.349, "b": 5.575, "c": 5.119}, "sites": [["Ru", "4c", 0, 0.1442, 0.25], ["O", "8d", 0.2375, 0.1155, 0.5819]], "relaxed_in": "r²SCAN", "starting_structure": "a calculated one from the Open Quantum Materials Database"}, "ground_state": {"method": "r²SCAN", "program": "dft", "energy_above_hull_meV_per_atom": 49, "magnetic_order": "antiferromagnetic"}, "notes_on_the_results": {"notes": ["At Ru the calculation gives a contact hyperfine field of size 24.0 T.", "By Löwdin's projections, Ru's d orbitals hold 6.27 electrons, and dxy + dx²−y² − (dxz + dyz)/2 − dz² is −0.13, with z along the axis of Vzz. These counts move charge from anions to cations, so they compare only between sites with like neighbours, and to about 0.03 electron. A positive imbalance makes Vzz more positive, but uneven p orbitals, which aren't counted, often outweigh it.", "The remaining notes are on the crystal's structure and ground state.", "The crystal lies 49 meV per atom above another structure of this formula, a measured one (COD 9007541) in space group P4_2/mnm.", "The ground state leaves out spin–orbit coupling, which is strong on Ru, and can change or remove the moments, and with them the order and any gap."]}, "run_times": {"this_property": ["r²SCAN single point with electric field gradients, 2 runs (12 atoms, spin-polarised): 52 s (672 k-points) and 63 s (1,440 k-points) on 16 vCPUs (AMD EPYC).", "r²SCAN single point (12 atoms, 672 k-points, spin-polarised): 55 s on 16 vCPUs (AMD EPYC).", "Together these used 45 vCPU-minutes."]}}